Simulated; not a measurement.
{"material": "amorphous SiO₂/largely crystalline HfO₂ with an oxide layer of 50% B and 50% Ca", "family": "dipole layers between amorphous silica and largely crystalline hafnia", "design": {"dopant": "Ca", "codopant": "B", "share": 50}, "added_cations_1e14_per_cm2": {"B": 3.63, "Ca": 3.63}, "method": "Learned potentials made this structure. NEP89 quenched the two films, and PET-MAD relaxed them, and then, with every mass set to 25 u, melted the middle of the stack at 5000 K, held it at 3200 K for 4.5 ps, cooled it to 1400 K in 9 ps and then to 100 K, and relaxed it. r²SCAN at 500 eV (PAW, Γ point, dipole correction) then relaxed it for up to 12 steps, towards 0.12 eV/Å. Atoms tagged 0 stayed where the potentials put them, and those tagged 2 moved as one body. The undoped stacks' and crystalline oxides' values were calculated beforehand in the DFT code, with the same PAW files. A threshold shift is the vacuum step of a blank, which is the same stack with a layer of HfO₂, less this stack's.", "check_against_measurements": "This method missed its check: for six elements, differences between mean shifts were 0.32 V off, where 0.25 was allowed and predicting no change gives 0.44. That supports a large change's direction, and not its size. The other quantities are unchecked. No measured shift was compared for B. No measured shift was compared for Ca.", "limits": "There is no silicon channel, gate metal or fixed charge, and the layer was put at the interface by hand. The potentials have no explicit long-range electrostatics. PET-MAD's energies favour large dipoles more than r²SCAN's do, so it probably exaggerates differences between layers. The slab's free faces can set its gap. The melt's height is fixed by an assumed volume for each oxide, which the added thickness mostly repeats.", "note": "This is one small glass. Its step scatters from glass to glass by 0.6 to 1.2 V, depending on the layer, so only the mean of many is a prediction. A state's shares are as the DFT code divides it among the atoms, and another division would give other shares.", "zero_of_the_shifts": "The blank only adds HfO₂ to HfO₂, which should shift nothing, yet its vacuum step lies 0.26 ± 0.05 V from that of the stack with no layer, for an unknown cause. So the zero of these shifts is unsure by about that much, and those from the blank were mostly more negative than the measured ones.", "threshold_shift_of_all_cells_V": {"mean": -0.657, "standard_error": 0.076, "cells": 128, "mean_from_the_stack_with_no_layer": -0.392}, "r2SCAN": {"vacuum_step_hafnia_less_silica_eV": -1.109, "slab_gap_eV": 3.921, "highest_filled_state_shares": {"O": 0.96, "Si": 0.04, "Hf": 0.0, "Ca": 0.0, "B": 0.0}, "lowest_empty_state_shares": {"O": 0.39, "Si": 0.0, "Hf": 0.61, "Ca": 0.0, "B": 0.0}, "threshold_shift_V": 0.111, "largest_force_left_eV_per_angstrom": 2.106, "dopants": {"B": {"effective_coordination_number": 2.91, "oxygen_bond_angstrom": 1.374, "share_of_its_oxygens_on_Si": 0.1, "share_of_its_oxygens_on_Hf": 0.8}, "Ca": {"effective_coordination_number": 5.26, "oxygen_bond_angstrom": 2.355, "share_of_its_oxygens_on_Si": 0.37, "share_of_its_oxygens_on_Hf": 0.74}}, "Si_O_Si_bridges": 46, "oxygens_on_one_Si": 5, "O_O_bonds": 0}, "structure_from_the_learned_potentials": {"cell_angstrom": [10.5, 10.5, 29.0], "elements": "O O Si Si Si Si O Si O O O Si O O O O O O O O Si Si Si Si O O O O O O O Si O O O O O O Si O Si O O O Si Si Si Si O O Si Si Si O O O Si O O O O O O Si Si Si O O O O O O Hf O O O Hf O Hf O O Hf Hf O Hf O O O O Hf O Hf Hf O O O O O O O O O O O O O O O O Hf O O Hf Hf O Hf O O O O Hf Hf Hf O Hf Hf Hf Hf O O O O O O Hf O O O O Hf Hf O O Hf O O Ca O B O O Ca B O B Ca B O Ca O O O", "tags": "010000111110011101010010010000100010011011011011111011111011000100110000112111222221222122211122112221212111111212222112121212211211222112112121111111111111111111", "positions_angstrom": [[1.488, 1.186, 7.112], [3.526, 1.446, 10.023], [5.208, 3.607, 6.456], [2.001, 6.512, 8.676], [0.108, 1.765, 7.806], [2.524, 10.424, 6.886], [9.377, 3.11, 11.243], [8.114, 0.492, 12.349], [3.472, 3.11, 11.977], [3.557, 0.392, 12.439], [5.299, 2.171, 14.56], [10.142, 4.735, 8.106], [2.964, 9.984, 8.404], [9.195, 8.16, 10.458], [4.502, 9.573, 10.442], [7.783, 9.959, 13.647], [0.076, 7.246, 5.312], [8.177, 7.573, 12.803], [6.92, 10.474, 6.324], [5.464, 8.866, 12.829], [5.449, 0.636, 6.658], [6.545, 5.991, 6.597], [3.992, 4.627, 11.785], [3.738, 6.014, 6.32], [5.057, 3.62, 8.072], [6.824, 4.062, 10.226], [7.717, 6.801, 5.841], [5.443, 2.107, 5.979], [2.614, 6.814, 5.488], [1.752, 9.341, 5.954], [2.159, 7.158, 10.113], [5.653, 4.68, 9.135], [9.348, 0.839, 7.297], [1.266, 7.563, 7.68], [6.613, 7.8, 10.311], [9.539, 5.99, 7.285], [3.376, 6.123, 7.906], [2.896, 8.327, 12.277], [8.401, 4.273, 10.53], [9.103, 8.836, 6.427], [4.138, 9.38, 12.01], [0.093, 1.646, 9.419], [10.342, 3.314, 7.326], [9.684, 0.596, 11.853], [5.448, 3.778, 14.32], [9.23, 7.217, 6.241], [2.974, 1.652, 11.535], [6.974, 8.527, 13.405], [4.498, 4.988, 10.274], [8.979, 4.431, 9.097], [10.377, 1.778, 11.009], [4.172, 0.146, 9.283], [2.023, 7.061, 11.716], [7.737, 1.902, 13.01], [8.807, 5.52, 11.521], [0.406, 7.032, 12.125], [9.284, 7.127, 11.684], [7.96, 9.428, 8.521], [1.362, 1.838, 11.642], [7.46, 10.23, 11.062], [6.523, 4.466, 6.03], [3.907, 4.44, 5.893], [3.986, 0.092, 6.138], [7.701, 8.884, 10.044], [1.427, 7.761, 6.064], [8.323, 10.082, 7.095], [5.164, 4.599, 12.924], [2.785, 5.677, 12.176], [5.176, 6.732, 6.13], [1.083, 5.178, 8.716], [6.45, 5.825, 8.248], [5.37, 0.556, 8.277], [7.399, 4.124, 19.456], [4.414, 4.476, 15.43], [7.504, 4.247, 21.866], [2.085, 4.79, 15.816], [7.833, 9.092, 16.314], [8.98, 5.494, 20.063], [7.505, 8.028, 23.245], [0.509, 6.781, 21.663], [4.005, 4.253, 21.875], [5.755, 5.364, 22.149], [4.003, 8.031, 23.25], [10.428, 1.648, 17.696], [5.755, 0.119, 22.157], [0.505, 4.252, 21.875], [9.254, 1.482, 23.637], [5.899, 8.288, 19.891], [2.254, 1.487, 23.645], [4.004, 2.783, 23.269], [5.755, 1.484, 23.635], [5.612, 9.583, 18.373], [0.438, 9.312, 19.511], [2.456, 2.763, 19.611], [2.255, 9.179, 23.682], [2.254, 3.931, 23.688], [8.976, 2.813, 19.896], [1.087, 7.036, 15.811], [9.251, 3.927, 23.687], [0.507, 9.506, 21.865], [3.997, 1.534, 21.682], [9.443, 7.927, 19.514], [2.253, 6.737, 23.628], [3.287, 6.819, 16.362], [7.503, 1.529, 21.68], [5.838, 2.911, 19.639], [1.47, 7.74, 18.679], [7.735, 5.012, 17.721], [0.567, 9.874, 17.504], [2.336, 8.617, 16.868], [9.516, 0.272, 20.012], [3.993, 6.782, 21.664], [7.727, 1.189, 19.411], [0.506, 8.029, 23.25], [5.757, 9.175, 23.677], [2.255, 0.125, 22.162], [7.505, 9.502, 21.858], [2.966, 10.0, 15.626], [9.345, 7.767, 16.134], [4.003, 9.506, 21.865], [4.254, 0.946, 15.887], [0.504, 2.782, 23.269], [4.163, 1.875, 19.628], [9.256, 6.732, 23.617], [0.565, 2.203, 19.639], [9.255, 5.363, 22.149], [2.254, 5.369, 22.154], [7.508, 7.21, 19.527], [6.085, 5.628, 19.92], [5.758, 3.929, 23.688], [6.918, 4.242, 14.77], [7.658, 10.059, 18.236], [5.753, 6.735, 23.615], [0.506, 1.534, 21.682], [7.504, 2.78, 23.265], [2.176, 5.561, 20.076], [7.744, 2.426, 17.772], [9.253, 9.172, 23.675], [0.38, 4.016, 18.702], [0.407, 6.006, 19.332], [9.256, 0.119, 22.158], [4.345, 0.873, 17.903], [7.503, 6.776, 21.661], [9.398, 3.702, 17.279], [3.876, 8.679, 18.053], [10.207, 5.848, 17.294], [7.561, 1.722, 15.35], [6.062, 10.353, 16.205], [2.2, 6.131, 15.968], [6.824, 7.792, 17.577], [5.795, 0.383, 19.995], [8.755, 3.896, 13.476], [3.174, 3.912, 15.792], [1.92, 0.157, 20.011], [10.285, 6.871, 16.408], [6.304, 6.03, 16.136], [10.228, 0.432, 17.061], [6.79, 7.936, 14.905], [3.945, 6.849, 19.459], [9.454, 3.284, 15.438], [9.231, 0.181, 16.174], [3.058, 2.609, 16.052]]}, "structure_after_r2SCAN": {"cell_angstrom": [10.5, 10.5, 29.0], "elements": "O O Si Si Si Si O Si O O O Si O O O O O O O O Si Si Si Si O O O O O O O Si O O O O O O Si O Si O O O Si Si Si Si O O Si Si Si O O O Si O O O O O O Si Si Si O O O O O O Hf O O O Hf O Hf O O Hf Hf O Hf O O O O Hf O Hf Hf O O O O O O O O O O O O O O O O Hf O O Hf Hf O Hf O O O O Hf Hf Hf O Hf Hf Hf Hf O O O O O O Hf O O O O Hf Hf O O Hf O O Ca O B O O Ca B O B Ca B O Ca O O O", "tags": "010000111110011101010010010000100010011011011011111011111011000100110000112111222221222122211122112221212111111212222112121212211211222112112121111111111111111111", "positions_angstrom": [[1.488, 1.186, 7.112], [3.576, 1.505, 9.96], [5.208, 3.607, 6.456], [2.001, 6.512, 8.676], [0.108, 1.765, 7.806], [2.524, 10.424, 6.886], [9.411, 3.304, 11.198], [8.268, 0.81, 12.35], [3.693, 3.212, 11.932], [3.511, 0.541, 12.379], [5.293, 2.57, 14.384], [10.142, 4.735, 8.106], [2.964, 9.984, 8.404], [9.372, 8.425, 10.458], [4.485, 9.588, 10.43], [7.843, 10.066, 13.364], [0.076, 7.246, 5.312], [8.481, 7.601, 12.882], [6.92, 10.474, 6.324], [5.439, 9.079, 12.764], [5.449, 0.636, 6.658], [6.545, 5.991, 6.597], [4.055, 4.767, 11.714], [3.738, 6.014, 6.32], [5.057, 3.62, 8.072], [6.804, 4.131, 10.268], [7.717, 6.801, 5.841], [5.443, 2.107, 5.979], [2.614, 6.814, 5.488], [1.752, 9.341, 5.954], [2.243, 7.206, 10.075], [5.653, 4.68, 9.135], [9.348, 0.839, 7.297], [1.266, 7.563, 7.68], [6.908, 8.362, 11.127], [9.539, 5.99, 7.285], [3.376, 6.123, 7.906], [2.885, 8.436, 12.259], [8.413, 4.389, 10.42], [9.103, 8.836, 6.427], [4.1, 9.517, 12.01], [0.064, 1.664, 9.427], [10.342, 3.314, 7.326], [9.897, 0.888, 12.05], [5.432, 4.16, 14.208], [9.23, 7.217, 6.241], [3.047, 1.822, 11.456], [7.037, 8.608, 12.947], [4.487, 5.114, 10.186], [8.836, 4.285, 8.896], [10.454, 1.997, 11.013], [4.172, 0.146, 9.283], [2.098, 7.146, 11.678], [7.816, 2.16, 13.068], [8.861, 5.748, 11.201], [0.504, 7.071, 12.044], [9.421, 7.276, 11.609], [7.96, 9.428, 8.521], [1.473, 2.202, 11.496], [7.813, 10.781, 10.837], [6.523, 4.466, 6.03], [3.907, 4.44, 5.893], [3.986, 0.092, 6.138], [7.943, 9.253, 10.163], [1.427, 7.761, 6.064], [8.323, 10.082, 7.095], [5.284, 4.925, 12.761], [2.83, 5.758, 12.139], [5.176, 6.732, 6.13], [1.083, 5.178, 8.716], [6.45, 5.825, 8.248], [5.37, 0.556, 8.277], [7.164, 4.559, 19.247], [4.306, 4.881, 15.196], [7.318, 4.687, 21.566], [1.993, 5.203, 15.559], [7.708, 9.51, 15.728], [8.836, 5.922, 19.785], [7.319, 8.468, 22.945], [0.324, 7.221, 21.363], [3.819, 4.692, 21.575], [5.569, 5.803, 21.849], [3.817, 8.47, 22.951], [10.194, 2.085, 17.454], [5.569, 0.559, 21.858], [0.319, 4.691, 21.575], [9.068, 1.922, 23.338], [5.817, 8.652, 19.452], [2.068, 1.926, 23.345], [3.818, 3.222, 22.969], [5.569, 1.924, 23.335], [5.562, 9.987, 17.996], [0.232, 9.796, 19.212], [2.314, 3.168, 19.259], [2.069, 9.619, 23.382], [2.069, 4.371, 23.388], [8.819, 3.277, 19.619], [1.036, 7.448, 15.599], [9.065, 4.367, 23.387], [0.322, 9.945, 21.565], [3.811, 1.973, 21.382], [9.266, 8.376, 19.197], [2.067, 7.176, 23.328], [3.168, 7.175, 16.366], [7.317, 1.969, 21.38], [5.672, 3.261, 19.418], [1.318, 8.231, 18.468], [7.508, 5.749, 17.635], [0.436, 10.349, 17.209], [2.183, 9.085, 16.635], [9.295, 0.708, 19.726], [3.807, 7.221, 21.365], [7.523, 1.674, 19.124], [0.321, 8.469, 22.95], [5.571, 9.615, 23.377], [2.069, 0.565, 21.863], [7.319, 9.942, 21.559], [2.821, 10.356, 15.316], [9.311, 8.269, 15.763], [3.817, 9.946, 21.565], [4.135, 1.303, 15.547], [0.318, 3.222, 22.97], [3.988, 2.233, 19.297], [9.07, 7.172, 23.317], [0.394, 2.671, 19.347], [9.069, 5.802, 21.849], [2.068, 5.809, 21.854], [7.406, 7.533, 19.089], [5.842, 6.021, 19.688], [5.572, 4.368, 23.388], [6.866, 4.629, 14.747], [7.475, 10.775, 17.764], [5.567, 7.174, 23.316], [0.32, 1.974, 21.382], [7.319, 3.22, 22.966], [2.026, 6.018, 19.792], [7.52, 3.126, 17.556], [9.067, 9.612, 23.375], [0.256, 4.505, 18.456], [0.269, 6.504, 19.114], [9.07, 0.559, 21.858], [4.331, 1.38, 17.505], [7.317, 7.215, 21.361], [9.227, 4.328, 17.125], [3.72, 9.245, 17.795], [10.048, 6.378, 17.057], [7.456, 2.226, 15.383], [5.911, 10.678, 15.746], [2.118, 6.522, 15.839], [6.774, 8.358, 17.168], [5.622, 0.746, 19.686], [8.697, 4.32, 13.401], [3.049, 4.294, 15.479], [1.747, 0.607, 19.71], [10.187, 7.349, 16.106], [6.075, 6.528, 15.917], [10.077, 0.892, 16.743], [6.762, 8.123, 14.522], [3.777, 7.341, 19.156], [9.404, 3.822, 15.331], [9.149, 0.631, 15.79], [2.915, 2.985, 15.622]]}, "run_times": ["melt and quench of 2 cells with the learned potential PET-MAD, 64 runs (162 atoms): 2,116 to 6,489 s each on 4 vCPUs (AMD EPYC, Intel Xeon).", "r²SCAN relaxation, 128 runs (162 atoms): 113 to 1,052 s each on 16 vCPUs (AMD EPYC, Intel Xeon).", "HSE06 single point, 4 runs (162 atoms): 430 to 796 s each on 16 vCPUs (AMD EPYC, Intel Xeon)."]}